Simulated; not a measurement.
{"material": "amorphous Si₄₂B₃₇Al₂₁ oxynitride with 47% N", "family": "silicate glasses and oxynitrides", "design": {"base": "Si", "second": "Al", "second_percent": 21, "third": "B", "third_percent": 37, "fourth": null, "fourth_percent": 0, "nitrogen": 47}, "nominal_atomic_percent": {"Al": 8.81, "B": 15.52, "N": 27.29, "O": 30.77, "Si": 17.61}, "method": "One cell of this glass, which learned potentials quenched from the melt and DFT then relaxed. One cell's values scatter about the glass's. Springs kept the hot anions from pairing. So fast a quench leaves more disorder than a real glass has, and the composition may really crystallise or unmix. VASP then calculated the cells in r²SCAN+rVV10 at one k-point, without spin. A cell counts as relaxed if no force is over 0.15 eV/Å. A learned potential proposes how the ions follow a strain or a field, and directions in which it slides are pinned. That can leave one cell's modulus a fifth too high. The moduli are Voigt's averages, an upper bound. Neighbours are counted within 1.32 times the cation's usual distance to its three nearest anions, and their means are over the cations. The mean bond length averages each kind of bond's median. The formation energy is from the elements' crystals and molecules, whose runs had their own cutoff and k-meshes, with no correction. The electrons' responses are plain r²SCAN's. The spectrum is of independent electrons on a finer mesh, with the empty bands raised by HSE06's shift. Tauc's line is fitted where α is 30,000 to 200,000 per cm, and no gap is given where it ends well below the cells' lowest transitions. The index is at 633 nm, from ε∞ in a finite field, with that spectrum's dispersion.", "check_against_measurements": {"summary": "Against measurements on dense films and bulk glasses of oxides and oxynitrides, this method's mean error, and its root-mean-square error in a change, were: density 1% low and 5% (45 cases); Young's modulus 18% low and 21% (29 cases); index 1% high and 3% (34 cases); dielectric constant κ 3% low and 37% (76 cases); Tauc gap 13% low and 23% (31 cases, and 1 with no value). Over amorphous materials of all sorts, they were 1% high and 2% for 50 bond lengths, and 1% high and 13% for 53 coordination numbers. No formation energy or thermal conductivity was compared.", "properties": {"density": {"bar": "met", "least_change_taken_as_resolved": "12%"}, "Young's modulus": {"bar": "missed, with an error in a change of 21% (23% among films), against a bar of 11% and 64% for predicting no change", "least_change_taken_as_resolved": "26%"}, "refractive index": {"bar": "missed, with an error in a change of 4.1% among films, against a bar of 3.5% and 19% for predicting no change", "least_change_taken_as_resolved": "7%"}, "dielectric constant κ": {"bar": "missed, with an error in a change of 37% (45% among films), against a bar of 15% and 90% for predicting no change", "least_change_taken_as_resolved": "57%"}, "Tauc gap": {"bar": "missed, with an error in a change of 23%, against a bar of 9% and 39% for predicting no change", "least_change_taken_as_resolved": "26%"}, "mean bond length": {"bar": "missed, with an error in a change of 2.7% among films, against a bar of 2% and 22% for predicting no change", "least_change_taken_as_resolved": "4%"}, "mean coordination number": {"bar": "missed, with an error in a change of 13% (15% among films), against a bar of 10% and 69% for predicting no change", "least_change_taken_as_resolved": "17%"}}}, "caution": "Some of these results are doubtful; see the notes after them.", "atoms_in_the_cell": {"Al": 9, "B": 15, "N": 26, "O": 31, "Si": 17}, "density_g_per_cm3": 2.672, "youngs_modulus_gpa": 136.238, "mean_coordination": 3.78, "mean_bond_length_angstrom": 1.661, "formation_energy_ev_per_atom": -1.946, "bulk_modulus_gpa": 105.196, "shear_modulus_gpa": 53.046, "failures": [], "structure_from_the_learned_potential": {"cubic_cell_side_angstrom": 10.268, "positions_angstrom": {"Al": [[3.644, 6.22, 4.303], [5.005, 1.765, 8.74], [9.595, 6.187, 3.523], [0.249, 7.047, 5.938], [8.153, 5.547, 7.024], [2.87, 2.394, 1.205], [4.042, 7.927, 2.207], [1.187, 9.766, 7.472], [2.483, 7.01, 8.677]], "B": [[5.946, 10.183, 0.39], [1.692, 2.789, 5.783], [7.834, 0.142, 1.995], [9.246, 8.635, 0.957], [8.865, 8.481, 7.023], [4.69, 8.479, 9.402], [8.296, 6.704, 9.945], [0.941, 2.689, 3.409], [1.011, 1.064, 9.681], [7.71, 1.45, 10.025], [8.276, 7.857, 4.199], [7.243, 7.705, 1.794], [9.132, 1.701, 2.168], [5.495, 1.413, 2.093], [6.696, 8.856, 6.13]], "N": [[9.502, 5.479, 5.301], [8.429, 1.181, 0.994], [7.96, 5.459, 9.005], [1.83, 6.68, 0.09], [7.904, 6.879, 3.097], [5.303, 8.985, 0.152], [8.291, 2.338, 8.945], [9.331, 7.644, 10.09], [8.042, 8.963, 1.605], [0.5, 1.072, 8.397], [6.386, 0.954, 9.751], [8.598, 0.825, 3.222], [7.084, 8.168, 4.917], [3.73, 5.281, 5.947], [2.269, 2.34, 3.02], [0.353, 8.998, 1.222], [1.879, 10.006, 3.625], [0.69, 3.054, 4.789], [1.632, 1.015, 0.601], [4.009, 8.012, 8.343], [0.412, 5.53, 2.246], [2.587, 9.328, 6.308], [7.214, 6.773, 0.615], [3.265, 6.246, 2.477], [5.08, 3.477, 7.867], [10.124, 2.745, 2.379]], "O": [[5.398, 9.102, 6.349], [2.98, 9.053, 1.442], [9.419, 3.56, 7.059], [6.286, 0.257, 1.826], [5.008, 5.258, 10.064], [5.389, 5.873, 4.153], [7.686, 9.151, 7.066], [7.208, 3.935, 0.553], [10.119, 8.94, 6.701], [5.856, 7.842, 2.434], [9.103, 1.159, 6.258], [3.777, 2.815, 9.867], [9.902, 4.039, 10.239], [1.682, 7.251, 4.808], [5.224, 3.196, 5.25], [4.346, 0.829, 4.275], [2.483, 1.72, 5.651], [9.607, 7.872, 4.412], [4.111, 0.486, 8.0], [6.582, 5.205, 6.464], [8.309, 3.067, 4.71], [1.77, 3.585, 6.903], [3.028, 5.163, 8.541], [4.316, 1.427, 1.522], [1.399, 8.605, 8.831], [3.866, 8.134, 4.093], [6.753, 1.013, 5.194], [1.973, 4.081, 1.035], [1.447, 6.339, 7.224], [6.004, 2.31, 2.978], [8.945, 7.121, 7.11]], "Si": [[2.006, 5.8, 1.533], [9.567, 3.823, 5.392], [4.218, 4.186, 9.109], [5.204, 4.353, 6.364], [0.32, 4.048, 1.423], [2.454, 5.04, 6.974], [9.374, 1.964, 7.675], [2.759, 1.155, 4.114], [6.587, 5.357, 0.01], [4.05, 9.361, 7.192], [8.413, 3.864, 9.683], [6.341, 7.047, 3.825], [1.679, 9.896, 1.824], [8.277, 1.423, 4.801], [0.745, 7.931, 10.199], [2.436, 8.717, 4.702], [5.57, 1.87, 4.484]]}}, "structure_relaxed_by_dft": {"cubic_cell_side_angstrom": 10.27, "positions_angstrom": {"Al": [[3.644, 6.206, 4.311], [4.996, 1.764, 8.739], [9.585, 6.195, 3.527], [0.246, 7.055, 5.94], [8.165, 5.521, 7.029], [2.868, 2.39, 1.197], [4.03, 7.912, 2.237], [1.191, 9.772, 7.478], [2.487, 7.017, 8.682]], "B": [[5.962, 10.19, 0.381], [1.686, 2.788, 5.785], [7.838, 0.134, 1.994], [9.245, 8.643, 0.96], [8.869, 8.471, 7.036], [4.721, 8.456, 9.385], [8.296, 6.711, 9.94], [0.936, 2.679, 3.408], [1.011, 1.069, 9.685], [7.711, 1.456, 10.029], [8.275, 7.883, 4.195], [7.235, 7.708, 1.784], [9.131, 1.702, 2.169], [5.502, 1.415, 2.096], [6.697, 8.883, 6.128]], "N": [[9.519, 5.481, 5.29], [8.433, 1.175, 0.99], [7.95, 5.458, 9.002], [1.834, 6.682, 0.092], [7.893, 6.888, 3.101], [5.35, 8.99, 0.104], [8.294, 2.344, 8.94], [9.33, 7.653, 10.074], [8.041, 8.961, 1.606], [0.502, 1.077, 8.394], [6.382, 0.978, 9.752], [8.606, 0.823, 3.229], [7.077, 8.206, 4.907], [3.73, 5.271, 5.951], [2.266, 2.329, 3.019], [0.359, 8.989, 1.228], [1.886, 9.999, 3.631], [0.686, 3.044, 4.791], [1.637, 1.009, 0.6], [4.023, 7.989, 8.329], [0.403, 5.545, 2.244], [2.588, 9.322, 6.313], [7.215, 6.774, 0.613], [3.273, 6.227, 2.481], [5.079, 3.478, 7.866], [10.122, 2.751, 2.375]], "O": [[5.401, 9.134, 6.361], [3.002, 9.049, 1.453], [9.404, 3.578, 7.053], [6.286, 0.256, 1.823], [5.011, 5.249, 10.071], [5.396, 5.882, 4.161], [7.692, 9.151, 7.071], [7.218, 3.933, 0.56], [10.13, 8.926, 6.713], [5.836, 7.85, 2.424], [9.12, 1.17, 6.257], [3.761, 2.814, 9.86], [9.902, 4.057, 10.234], [1.683, 7.242, 4.811], [5.228, 3.189, 5.256], [4.348, 0.822, 4.286], [2.475, 1.714, 5.66], [9.611, 7.88, 4.414], [4.086, 0.481, 8.02], [6.589, 5.207, 6.463], [8.308, 3.07, 4.708], [1.759, 3.593, 6.904], [3.028, 5.164, 8.548], [4.324, 1.453, 1.521], [1.406, 8.606, 8.836], [3.869, 8.121, 4.11], [6.763, 1.015, 5.214], [1.97, 4.084, 1.045], [1.449, 6.346, 7.227], [6.015, 2.3, 2.994], [8.938, 7.106, 7.104]], "Si": [[2.005, 5.802, 1.536], [9.571, 3.829, 5.38], [4.22, 4.182, 9.109], [5.209, 4.356, 6.362], [0.308, 4.059, 1.424], [2.452, 5.041, 6.982], [9.381, 1.975, 7.678], [2.761, 1.15, 4.121], [6.591, 5.355, 0.023], [4.046, 9.358, 7.202], [8.414, 3.868, 9.672], [6.333, 7.071, 3.828], [1.687, 9.888, 1.824], [8.285, 1.424, 4.802], [0.739, 7.926, 10.2], [2.439, 8.711, 4.712], [5.575, 1.861, 4.496]]}}, "notes_on_the_results": {"known_limit": "Over the 6 cells of amorphous Si₄₂B₃₇Al₂₁ oxynitride with 47% N, 6 of the 92 B atoms have only two neighbours. The learned potential's fast quench often leaves such atoms, so boron's coordination here, and the properties that depend on it, needn't be a real glass's."}, "run_times": ["melt and quench on the learned potential PET-MAD-S 1.6 (with VASP's single points, to correct its pressure), 6 runs (98 to 100 atoms): 7,083 to 8,853 s each on 4 vCPUs (AMD EPYC).", "r²SCAN+rVV10 relaxation in VASP, 6 runs (98 to 100 atoms): 275 to 620 s each on 16 vCPUs (AMD EPYC, Intel Xeon).", "r²SCAN response to a field in VASP, 4 runs (98 to 100 atoms): 802 to 1,336 s each on 16 vCPUs (AMD EPYC).", "r²SCAN+rVV10 force constants in VASP, 4 runs (98 to 100 atoms): 413 to 585 s each on 16 vCPUs (AMD EPYC).", "r²SCAN+rVV10 elastic constants in VASP, 6 runs (98 to 100 atoms): 488 to 1,111 s each on 16 vCPUs (AMD EPYC, Intel Xeon).", "HSE06 levels in VASP, 4 runs (98 to 100 atoms): 80 to 176 s each on 16 vCPUs (AMD EPYC, Intel Xeon).", "r²SCAN optical spectrum in VASP, 4 runs (98 to 100 atoms): 319 to 733 s each on 16 vCPUs (AMD EPYC, Intel Xeon)."]}